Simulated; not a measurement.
{"formula": "C11H11FO2", "space_group": "P2_1", "property": "relaxed structure and formation energy", "method": {"name": "r²SCAN+rVV10", "program": "dft", "known_error": "On molecular and organic crystals with hydrogen in our tests, none with a Hubbard U, it put 14 formation energies 0.1 eV per atom below their measured enthalpies, and made volumes 5% too small, on average. Its competing phases and elements may have used any of our builds. Put on one zero, their energies agreed within 0.13 meV per atom in nine of ten, but about one magnetic run in fifty ended in another state."}, "notes": ["The hull is built from a list of measured and predicted phases of these elements, in the same method. Most of those were relaxed by a learned potential and then loosely by DFT, which in a few left the potential's cell as it was.", "The formation energy leaves out zero-point energy, which matters with so much hydrogen.", "The cohesive energy is relative to free atoms, and not to free molecules.", "An organic compound can lie far above the hull and still keep, since its bonds change only over high barriers.", "The groups are judged by their atoms' distances, and leave out bonds to metals.", "A label such as C1 counts that element's sites, in the structure's order.", "The formation energy is relative to graphite, H₂ molecules, O₂ molecules and F₂ molecules.", "Our list of phases has no other structure of this formula, so none was compared.", "In a crystal of molecules, the gap in r²SCAN+rVV10 was typically 35 to 45% narrower than by G₀W₀ in our tests."], "values": {"formation_energy_eV_per_atom": -0.224, "energy_above_hull_meV_per_atom": 254, "cohesive_energy_eV_per_atom": 4.91, "band_gap_eV": 3.76, "gap_is_direct": false, "least_direct_gap_eV": 3.82, "density_g_per_cm3": 1.52, "volume_Å3_per_atom": 8.48, "magnetic_order": "none", "covalent_groups_of_non_metals_per_formula_unit": {"C11H11FO2": 1}, "dimensions_of_bonding": 0, "is_polar": true, "nearest_neighbours_Å": {"C–H": 1.08, "C–F": 1.36, "C–O": 1.37, "C–C": 1.38}, "neighbours": {"C1 and C2": "2 H at 1.09 Å (107 to 108° apart) and 2 C at 1.50 to 1.52 Å (C–C–C 109 to 112°)", "C3, C10 and C11": "1 H at 1.08 Å and 2 C at 1.38 to 1.40 Å (C–C–C 118 to 120°)", "C4": "3 C (2 at 1.40 and 1 at 1.50 Å)", "C5": "2 H at 1.09 Å (116° apart), 1 O at 1.43 Å and 1 C at 1.46 Å (O–C–C 60°)", "C6": "1 F at 1.36 Å and 2 C at 1.38 Å", "C7 and C9": "1 H at 1.09 to 1.10 Å, 1 O at 1.44 to 1.45 Å and 2 C at 1.46 to 1.51 Å", "C8": "1 O at 1.37 Å and 2 C at 1.40 Å", "H1, H2, H3, H4, H5, H6, H7, H8, H9, H10 and H11": "1 C at 1.08 to 1.10 Å", "O1": "2 C at 1.43 and 1.44 Å (61° apart)", "O2": "2 C at 1.37 and 1.45 Å (115° apart)", "F": "1 C at 1.36 Å"}, "lowest_mixture_of_other_formulas": [{"formula": "C", "share_of_atoms": 0.38}, {"formula": "CH4", "space_group": "I-43m", "share_of_atoms": 0.3, "formation_energy_eV_per_atom": -0.258, "structure_is_from": "the Materials Project"}, {"formula": "(H3O)F", "space_group": "Pnma", "share_of_atoms": 0.2, "formation_energy_eV_per_atom": -1.363, "structure_is_from": "the Materials Project"}, {"formula": "H2O", "space_group": "R-3", "share_of_atoms": 0.12, "formation_energy_eV_per_atom": -1.067, "structure_is_from": "the Materials Project"}], "energy_above_that_mixture_meV_per_atom": 254}, "structure": {"cell": {"a": 9.22, "b": 4.636, "c": 10.818, "beta": 113.47}, "sites": [["C", "2a", 0.0892, 0, 0.2516], ["C", "2a", 0.1109, 0.1929, 0.3716], ["C", "2a", 0.1679, 0.9835, 0.0537], ["C", "2a", 0.1914, 0.095, 0.1801], ["C", "2a", 0.2443, 0.4181, 0.6613], ["C", "2a", 0.2623, 0.0742, 0.9896], ["C", "2a", 0.2852, 0.2544, 0.4479], ["C", "2a", 0.3131, 0.2956, 0.2389], ["C", "2a", 0.3276, 0.4361, 0.5718], ["C", "2a", 0.3815, 0.2756, 0.0457], ["C", "2a", 0.4068, 0.3862, 0.1718], ["H", "2a", 0.0348, 0.4956, 0.8193], ["H", "2a", 0.0467, 0.3958, 0.339], ["H", "2a", 0.0653, 0.0865, 0.4384], ["H", "2a", 0.0753, 0.8261, 0.006], ["H", "2a", 0.1212, 0.7783, 0.2865], ["H", "2a", 0.1456, 0.2701, 0.6378], ["H", "2a", 0.3069, 0.4737, 0.7668], ["H", "2a", 0.351, 0.0505, 0.477], ["H", "2a", 0.4503, 0.5063, 0.6147], ["H", "2a", 0.4538, 0.3416, -0.0073], ["H", "2a", 0.5007, 0.5402, 0.2207], ["O", "2a", 0.2177, 0.657, 0.5705], ["O", "2a", 0.3473, 0.4114, 0.3634], ["F", "2a", 0.2387, 0.9602, 0.8672]], "relaxed_in": "r²SCAN+rVV10", "before_relaxation": {"source": "a measured one from the Crystallography Open Database", "space_group": "P2_1", "cell": {"a": 9.374, "b": 4.768, "c": 11.021, "beta": 114.2}, "sites": [["C", "2a", 0.0939, 0, 0.2507], ["C", "2a", 0.1124, 0.192, 0.3662], ["C", "2a", 0.1704, 0.991, 0.0552], ["C", "2a", 0.1939, 0.0953, 0.18], ["C", "2a", 0.2427, 0.4166, 0.653], ["C", "2a", 0.2624, 0.0821, 0.993], ["C", "2a", 0.2852, 0.2549, 0.4447], ["C", "2a", 0.3128, 0.2931, 0.2385], ["C", "2a", 0.3235, 0.4384, 0.5645], ["C", "2a", 0.3784, 0.2803, 0.0488], ["C", "2a", 0.4038, 0.3854, 0.1733], ["H", "2a", 0.0172, 0.4969, 0.8132], ["H", "2a", 0.0542, 0.3687, 0.3322], ["H", "2a", 0.0694, 0.1002, 0.4245], ["H", "2a", 0.0905, 0.8565, 0.013], ["H", "2a", 0.1241, 0.8067, 0.2843], ["H", "2a", 0.1623, 0.2686, 0.634], ["H", "2a", 0.3032, 0.4583, 0.7485], ["H", "2a", 0.3432, 0.0738, 0.4733], ["H", "2a", 0.4349, 0.5013, 0.6082], ["H", "2a", 0.4392, 0.343, 0.0032], ["H", "2a", 0.4835, 0.5208, 0.2143], ["O", "2a", 0.2097, 0.6453, 0.56], ["O", "2a", 0.3467, 0.407, 0.3621], ["F", "2a", 0.2384, 0.9748, 0.8712]]}}, "measured": ["Measured at 100 K: a = 9.374 Å, b = 4.768 Å, c = 11.021 Å and β = 114.20° (Rousselin et al., Acta Crystallographica E, 2015; COD 2240913). The relaxed volume is 5.6% smaller. In the measured cell, the relaxed fractional coordinates put every atom but H within 0.13 Å of its measured place, and every H within 0.22 Å. A measured place of H is often rough, above all where it was found with X-rays, which hardly see H and put it too near the atom that it is bonded to."], "notes_on_the_results": {"notes": ["DFT reaches this structure both by itself and after a learned potential has taken the relaxation's first steps. No distortion of lower symmetry was looked for, except any that an order of spins or orbitals brings, so the crystal may be unstable against one.", "Its volume ends 6% smaller than in the measured structure from which it began. The calculation leaves out thermal and zero-point expansion.", "The strongest bonds, judged by their lengths, form separate C₁₁H₁₁O₂F groups, and the shortest contact between those is H–H at 2.06 Å. Between atoms other than H it is C–F at 3.09 Å.", "No moments survive from a start with parallel spins.", "The band gap is indirect, from the zone-boundary point k = (0.5, 0.5, 0) to a point near k = (0.01, 0.12, −0.43). The least direct gap lies at a point near k = (0.08, 0.18, 0.34). Here k is in the reciprocal axes of the conventional cell."]}, "run_times": {"relaxation_and_ground_state": ["The learned potential PET-MAD, first guess at the structure, which DFT may not use (50 atoms): 30 s on 4 vCPUs (Intel Xeon).", "r²SCAN+rVV10 single point, 2 runs (50 atoms, 24 k-points, spin-polarised): 13 to 36 s each on 16 vCPUs.", "r²SCAN+rVV10 relaxation, 4 runs (50 atoms): from 9 s (30 k-points, 2 steps) to 30 s (24 k-points, 14 steps) on 16 vCPUs (AMD EPYC), summing to 80 s.", "r²SCAN+rVV10 single point with band energies, 3 runs (50 atoms, 30 k-points): from 19 s (bands at 38 k-points) to 33 s (bands at 39 k-points) on 16 vCPUs, summing to 73 s.", "Together these used 56 vCPU-minutes."]}}